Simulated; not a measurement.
{"material": "amorphous Si₀.₈Tm₀.₂O₁.₉ on Si", "family": "amorphous insulators on silicon, germanium and other cubic channels", "design": {"channel": "Si", "host": "Si", "guest": "Tm", "share": 0.2, "nitrogen": 0}, "what": "one periodic stack of amorphous Si₀.₈Tm₀.₂O₁.₉ and Si(001), with two interfaces", "formula": "Tm8O92Si120", "method": "A stack is periodic, with two abrupt interfaces on Si(001), and has no native oxide, interlayer, hydrogen or fixed charge. The insulator has just enough extra anions to take the electrons of the faces' cut bonds. The insulator was melted and quenched between the faces by the learned potential PET-MAD, with every mass set to 25 u, under restraints that keep the channel whole, its back bonds free of anions, the anions apart and the film unpolarised. Then r²SCAN relaxed it for up to about eight steps at one k-point, with the channel's inner planes held, and lined up the two sides by the potentials at their atoms. The insulator's edges are medians over 6 cells of the glass alone, which PET-MAD quenched and r²SCAN relaxed. They are from PBE0 with 1/ε∞ of exact exchange, in one snapshot of PET-MAD's zero-point and 300 K vibrations. The channel's edges are HSE06's at r²SCAN's lattice, with the valence edge raised as spin–orbit coupling raises r²SCAN's. The code is our DFT code, but for the channel's lattice and spin–orbit shift and the glass's ε∞, which are VASP's.", "check_against_measurements": {"summary": "This method failed its check, against internal photoemission from one group on 12 channels and photoemission from seven groups on silicon. Between channels, a change in the insulator's conduction edge over the channel's valence edge was 0.68 eV off (root mean square), where 0.5 was allowed and predicting no change gives 0.70. A change of insulator was 0.69 eV off for electrons, against 0.64, and 0.87 for holes, against 0.92. Without silica, both were about twice as far off as predicting no change. Against internal photoemission, the conduction edges of insulators other than silica lay 0.5 eV too low on silicon, on average, and 0.5 eV too high on germanium. Barriers for holes were 0.7 eV too high on average, and Al₂O₃'s and HfO₂'s on silicon 0.9 to 2.3 eV too high. Nine of the alloy channels weren't compared, SiGe among them. The channel's gap, which the barrier for electrons subtracts, is unchecked, as are the density, the permittivity and the bonds.", "properties": {}}, "known_limit": "Where our DFT code holds a lanthanide's 4f shell in the core, it uses pslibrary's PAW files with an added f projector. That projector was set by agreement with VASP, so a repeat in VASP isn't wholly independent.", "caveats": ["The potential feels no long-range field, and it sets where the ions near the interface end up, and so the interface's dipole. Melting eight pairs again in r²SCAN moved their mean barriers by up to 0.7 eV, and the standard errors leave that out.", "A stack has a gap if r²SCAN gives it over 0.3 eV at its one k-point. The others are averaged in, and the mean is unsound if they are the majority.", "The learned potential treated Tm as Lu. DFT has Tm with its 4f shell in the core, so the edges leave out any 4f levels.", "By our own rule, a cell is partly crystallised if its cations' strongest Bragg peak is over half a perfect crystal's. Glassy ones have 0.15 to 0.4 of it, and some lie between.", "The hybrid's gaps of these glasses can miss those of real films by about 2 eV either way. Silica's is 9.9 eV against a measured 8.9 (Afanas'ev and Stesmans, 2000)."], "against_photoemission": "This very pair wasn't compared. In the check's SiO₂ on Si, the insulator's conduction edge over the channel's valence edge is 0.11 eV below the median of 3 series of measurements (whose values span 0.2 eV), and the barrier for holes is 1.13 eV above the median of 5 series of measurements (whose values span 0.5 eV). This design may miss by another amount.", "this_stack": {"electron_barrier_ev": 2.649, "hole_barrier_ev": 4.637, "r2scan_gap_at_one_k_point_ev": 1.273}, "mean_of_all_stacks": {"electron_barrier_ev": 2.636, "hole_barrier_ev": 4.652, "percent_with_a_gap": 80.0}, "partly_crystallised": false, "strongest_bragg_peak_of_the_cations": 0.241, "mean_atom_of_the_channel_faces": {"bonds_to_insulator_anions": 2.0, "bonds_to_insulator_cations": 0.0, "bonds_along_the_face": 0.0, "share_with_under_four_bonds": 0.0}, "largest_force_left_ev_angstrom": 0.103, "quench_ps": 13.8, "structure_from_learned_potential": {"lattice_angstrom": [[10.88, 0.0, 0.0], [0.0, 10.88, 0.0], [0.0, 0.0, 31.089]], "sites_fractional": [["Si", 0.9799, 0.9844, 0.4411], ["Si", 0.2605, 0.2575, 0.4339], ["Si", 0.9941, 0.4724, 0.4404], ["Si", 0.2626, 0.7647, 0.4418], ["Si", 0.4696, 0.9737, 0.4394], ["Si", 0.778, 0.272, 0.4348], ["Si", 0.4613, 0.4724, 0.4287], ["Si", 0.7706, 0.7762, 0.4365], ["Si", 0.1239, 0.3713, 0.3914], ["Si", 0.3705, 0.114, 0.3932], ["Si", 0.1256, 0.8768, 0.3975], ["Si", 0.3637, 0.6291, 0.3922], ["Si", 0.6254, 0.3734, 0.3938], ["Si", 0.878, 0.1236, 0.394], ["Si", 0.6192, 0.8748, 0.3953], ["Si", 0.8812, 0.6234, 0.3985], ["Si", 0.9985, 0.2474, 0.349], ["Si", 0.2449, 0.9959, 0.3498], ["Si", 0.0017, 0.7499, 0.3524], ["Si", 0.2457, 0.5001, 0.3487], ["Si", 0.4993, 0.2447, 0.3508], ["Si", 0.7471, 0.9999, 0.3511], ["Si", 0.4991, 0.7484, 0.3503], ["Si", 0.7523, 0.5026, 0.3518], ["Si", 0.125, 0.125, 0.3062], ["Si", 0.375, 0.375, 0.3062], ["Si", 0.125, 0.625, 0.3062], ["Si", 0.375, 0.875, 0.3062], ["Si", 0.625, 0.125, 0.3062], ["Si", 0.875, 0.375, 0.3062], ["Si", 0.625, 0.625, 0.3062], ["Si", 0.875, 0.875, 0.3062], ["Si", 0.0, 0.0, 0.2625], ["Si", 0.25, 0.25, 0.2625], ["Si", 0.0, 0.5, 0.2625], ["Si", 0.25, 0.75, 0.2625], ["Si", 0.5, 0.0, 0.2625], ["Si", 0.75, 0.25, 0.2625], ["Si", 0.5, 0.5, 0.2625], ["Si", 0.75, 0.75, 0.2625], ["Si", 0.125, 0.375, 0.2187], ["Si", 0.375, 0.125, 0.2187], ["Si", 0.125, 0.875, 0.2187], ["Si", 0.375, 0.625, 0.2187], ["Si", 0.625, 0.375, 0.2187], ["Si", 0.875, 0.125, 0.2187], ["Si", 0.625, 0.875, 0.2187], ["Si", 0.875, 0.625, 0.2187], ["Si", 0.0, 0.25, 0.175], ["Si", 0.25, 0.0, 0.175], ["Si", 0.0, 0.75, 0.175], ["Si", 0.25, 0.5, 0.175], ["Si", 0.5, 0.25, 0.175], ["Si", 0.75, 0.0, 0.175], ["Si", 0.5, 0.75, 0.175], ["Si", 0.75, 0.5, 0.175], ["Si", 0.125, 0.125, 0.1312], ["Si", 0.375, 0.375, 0.1312], ["Si", 0.125, 0.625, 0.1312], ["Si", 0.375, 0.875, 0.1312], ["Si", 0.625, 0.125, 0.1312], ["Si", 0.875, 0.375, 0.1312], ["Si", 0.625, 0.625, 0.1312], ["Si", 0.875, 0.875, 0.1312], ["Si", 0.0002, 0.0007, 0.0883], ["Si", 0.2488, 0.2523, 0.0883], ["Si", 0.0015, 0.4995, 0.086], ["Si", 0.2523, 0.7489, 0.0861], ["Si", 0.5003, 0.0006, 0.0862], ["Si", 0.7503, 0.2511, 0.0864], ["Si", 0.5026, 0.5006, 0.0875], ["Si", 0.7497, 0.7513, 0.0893], ["Si", 0.1264, 0.3721, 0.0419], ["Si", 0.3786, 0.1356, 0.0441], ["Si", 0.1252, 0.8772, 0.0442], ["Si", 0.3825, 0.6258, 0.0424], ["Si", 0.6339, 0.3838, 0.0424], ["Si", 0.8774, 0.1252, 0.044], ["Si", 0.6331, 0.8767, 0.0441], ["Si", 0.8745, 0.6317, 0.0453], ["Si", 0.0172, 0.2264, 0.999], ["Si", 0.2287, 0.0285, 0.0053], ["Si", 0.9734, 0.7779, 0.0026], ["Si", 0.2757, 0.4779, 0.0017], ["Si", 0.4879, 0.282, 0.0008], ["Si", 0.7735, 0.9847, 0.9996], ["Si", 0.5364, 0.7291, 0.0013], ["Si", 0.7435, 0.5275, 0.9978], ["O", 0.6601, 0.6894, 0.5667], ["Si", 0.357, 0.2116, 0.8007], ["O", 0.052, 0.4775, 0.4897], ["O", 0.1335, 0.6536, 0.7047], ["O", 0.2072, 0.5335, 0.9597], ["O", 0.9561, 0.778, 0.7586], ["O", 0.2141, 0.9458, 0.6378], ["Tm", 0.5049, 0.938, 0.8509], ["O", 0.2004, 0.7061, 0.484], ["O", 0.8848, 0.7025, 0.8595], ["O", 0.6594, 0.1669, 0.7062], ["O", 0.0319, 0.445, 0.9046], ["O", 0.7851, 0.2159, 0.8096], ["O", 0.8214, 0.9998, 0.7666], ["O", 0.9931, 0.0878, 0.8107], ["O", 0.4702, 0.0904, 0.6108], ["Tm", 0.0452, 0.603, 0.8501], ["Si", 0.356, 0.455, 0.5873], ["O", 0.6679, 0.8537, 0.8707], ["Si", 0.8221, 0.8512, 0.7634], ["O", 0.0154, 0.48, 0.5887], ["Si", 0.2117, 0.8687, 0.5921], ["Si", 0.7435, 0.0199, 0.5825], ["O", 0.4163, 0.1488, 0.8424], ["O", 0.597, 0.5614, 0.7795], ["O", 0.4991, 0.9776, 0.7025], ["O", 0.056, 0.3637, 0.6836], ["Si", 0.8754, 0.4851, 0.5732], ["O", 0.8308, 0.3563, 0.8809], ["Si", 0.4342, 0.6099, 0.658], ["O", 0.4573, 0.5686, 0.7074], ["O", 0.4381, 0.2422, 0.6777], ["O", 0.4757, 0.5217, 0.4778], ["O", 0.0308, 0.1688, 0.5572], ["Si", 0.7289, 0.2839, 0.8523], ["Si", 0.1186, 0.1379, 0.831], ["O", 0.0049, 0.023, 0.4909], ["O", 0.4623, 0.5197, 0.5586], ["Si", 0.729, 0.1793, 0.6597], ["O", 0.8794, 0.6105, 0.5403], ["O", 0.2198, 0.1596, 0.792], ["O", 0.9463, 0.2742, 0.9551], ["Si", 0.7696, 0.6993, 0.6905], ["O", 0.3053, 0.9859, 0.9614], ["O", 0.8268, 0.3592, 0.5499], ["O", 0.7294, 0.7494, 0.487], ["Si", 0.1616, 0.667, 0.942], ["O", 0.2599, 0.7618, 0.9622], ["O", 0.1706, 0.0488, 0.8665], ["Si", 0.6702, 0.6226, 0.6129], ["O", 0.6242, 0.3822, 0.8377], ["O", 0.3525, 0.3595, 0.7983], ["O", 0.3592, 0.8746, 0.8899], ["O", 0.867, 0.2288, 0.6618], ["Si", 0.0256, 0.7498, 0.7124], ["O", 0.2658, 0.9934, 0.7206], ["Si", 0.158, 0.989, 0.6839], ["O", 0.7006, 0.1455, 0.5586], ["O", 0.63, 0.9261, 0.5758], ["Si", 0.7185, 0.2684, 0.5304], ["O", 0.9336, 0.2104, 0.741], ["Tm", 0.1112, 0.3178, 0.5284], ["Tm", 0.1209, 0.6222, 0.537], ["Si", 0.3042, 0.4811, 0.8265], ["O", 0.6367, 0.6267, 0.9835], ["O", 0.0894, 0.2748, 0.8512], ["O", 0.6619, 0.6166, 0.8568], ["Si", 0.4856, 0.2284, 0.6284], ["O", 0.7175, 0.0551, 0.9578], ["O", 0.4246, 0.7521, 0.6501], ["Si", 0.1507, 0.3478, 0.892], ["O", 0.8747, 0.8804, 0.9845], ["O", 0.1114, 0.9351, 0.56], ["O", 0.7505, 0.8217, 0.718], ["O", 0.4415, 0.1632, 0.7553], ["Si", 0.3584, 0.8531, 0.9402], ["O", 0.234, 0.4546, 0.5578], ["Si", 0.5815, 0.5192, 0.7313], ["O", 0.0544, 0.8869, 0.6954], ["Tm", 0.5324, 0.909, 0.6429], ["O", 0.6823, 0.5234, 0.5111], ["O", 0.5532, 0.5526, 0.6322], ["O", 0.5539, 0.2357, 0.9566], ["O", 0.8754, 0.9791, 0.5643], ["O", 0.8751, 0.8789, 0.4444], ["O", 0.7003, 0.7381, 0.6452], ["Si", 0.5785, 0.5247, 0.8297], ["O", 0.8797, 0.377, 0.4458], ["Si", 0.9016, 0.3883, 0.925], ["O", 0.5729, 0.3707, 0.7324], ["O", 0.6791, 0.1799, 0.8848], ["Si", 0.9918, 0.2331, 0.693], ["O", 0.5798, 0.328, 0.5286], ["O", 0.1916, 0.5558, 0.8069], ["O", 0.1162, 0.1163, 0.9883], ["Si", 0.4043, 0.9945, 0.7409], ["O", 0.0865, 0.1203, 0.6815], ["O", 0.9163, 0.6784, 0.6819], ["Tm", 0.3135, 0.1091, 0.9032], ["O", 0.2567, 0.4355, 0.8737], ["O", 0.2072, 0.2288, 0.4812], ["O", 0.3834, 0.3819, 0.9865], ["Si", 0.7449, 0.7426, 0.85], ["Si", 0.8805, 0.1312, 0.7814], ["O", 0.3712, 0.8647, 0.4542], ["O", 0.1654, 0.7251, 0.5934], ["Si", 0.5451, 0.471, 0.5192], ["Si", 0.5306, 0.236, 0.7184], ["O", 0.7432, 0.7822, 0.7985], ["O", 0.7492, 0.2201, 0.483], ["O", 0.8183, 0.4778, 0.955], ["O", 0.3709, 0.3575, 0.438], ["O", 0.1576, 0.6813, 0.8919], ["Tm", 0.1037, 0.5278, 0.6556], ["O", 0.2104, 0.2601, 0.9265], ["O", 0.4315, 0.9357, 0.7859], ["O", 0.7037, 0.5738, 0.7065], ["O", 0.6332, 0.2646, 0.6313], ["O", 0.5069, 0.0418, 0.9124], ["Si", 0.7402, 0.6532, 0.5248], ["Si", 0.0074, 0.0295, 0.5437], ["O", 0.0281, 0.699, 0.9629], ["O", 0.3471, 0.8867, 0.571], ["O", 0.4342, 0.548, 0.8384], ["O", 0.5152, 0.0368, 0.483], ["O", 0.4879, 0.808, 0.9602], ["O", 0.4008, 0.3176, 0.599], ["Tm", 0.4735, 0.0069, 0.5469], ["Si", 0.617, 0.1253, 0.9282], ["O", 0.7807, 0.5232, 0.6112], ["O", 0.7333, 0.0435, 0.6354], ["O", 0.3204, 0.5277, 0.6338]]}, "structure_after_r2scan": {"lattice_angstrom": [[10.88, 0.0, 0.0], [0.0, 10.88, 0.0], [0.0, 0.0, 31.089]], "sites_fractional": [["Si", 0.9782, 0.9805, 0.4408], ["Si", 0.2559, 0.2632, 0.4351], ["Si", 0.9888, 0.4755, 0.4385], ["Si", 0.2671, 0.7688, 0.4421], ["Si", 0.471, 0.9784, 0.4372], ["Si", 0.7776, 0.2707, 0.4331], ["Si", 0.4616, 0.4696, 0.4282], ["Si", 0.7677, 0.7766, 0.435], ["Si", 0.123, 0.3753, 0.3913], ["Si", 0.3655, 0.1182, 0.3939], ["Si", 0.1262, 0.8765, 0.3979], ["Si", 0.3652, 0.6294, 0.393], ["Si", 0.6237, 0.3715, 0.393], ["Si", 0.8788, 0.1216, 0.3938], ["Si", 0.6186, 0.8763, 0.3941], ["Si", 0.8774, 0.6246, 0.3975], ["Si", 0.9994, 0.2478, 0.349], ["Si", 0.2445, 0.9965, 0.3497], ["Si", 0.0017, 0.7502, 0.3521], ["Si", 0.247, 0.5015, 0.3486], ["Si", 0.4969, 0.2437, 0.3504], ["Si", 0.7479, 0.9997, 0.3503], ["Si", 0.4988, 0.7479, 0.3498], ["Si", 0.7509, 0.5014, 0.351], ["Si", 0.125, 0.125, 0.3062], ["Si", 0.375, 0.375, 0.3062], ["Si", 0.125, 0.625, 0.3062], ["Si", 0.375, 0.875, 0.3062], ["Si", 0.625, 0.125, 0.3062], ["Si", 0.875, 0.375, 0.3062], ["Si", 0.625, 0.625, 0.3062], ["Si", 0.875, 0.875, 0.3062], ["Si", 0.0, 0.0, 0.2625], ["Si", 0.25, 0.25, 0.2625], ["Si", 0.0, 0.5, 0.2625], ["Si", 0.25, 0.75, 0.2625], ["Si", 0.5, 0.0, 0.2625], ["Si", 0.75, 0.25, 0.2625], ["Si", 0.5, 0.5, 0.2625], ["Si", 0.75, 0.75, 0.2625], ["Si", 0.125, 0.375, 0.2187], ["Si", 0.375, 0.125, 0.2187], ["Si", 0.125, 0.875, 0.2187], ["Si", 0.375, 0.625, 0.2187], ["Si", 0.625, 0.375, 0.2187], ["Si", 0.875, 0.125, 0.2187], ["Si", 0.625, 0.875, 0.2187], ["Si", 0.875, 0.625, 0.2187], ["Si", 0.0, 0.25, 0.175], ["Si", 0.25, 0.0, 0.175], ["Si", 0.0, 0.75, 0.175], ["Si", 0.25, 0.5, 0.175], ["Si", 0.5, 0.25, 0.175], ["Si", 0.75, 0.0, 0.175], ["Si", 0.5, 0.75, 0.175], ["Si", 0.75, 0.5, 0.175], ["Si", 0.125, 0.125, 0.1312], ["Si", 0.375, 0.375, 0.1312], ["Si", 0.125, 0.625, 0.1312], ["Si", 0.375, 0.875, 0.1312], ["Si", 0.625, 0.125, 0.1312], ["Si", 0.875, 0.375, 0.1312], ["Si", 0.625, 0.625, 0.1312], ["Si", 0.875, 0.875, 0.1312], ["Si", 0.0011, 0.9995, 0.0882], ["Si", 0.249, 0.2516, 0.088], ["Si", 0.0017, 0.4987, 0.0862], ["Si", 0.2529, 0.7479, 0.0861], ["Si", 0.5003, 0.0002, 0.0863], ["Si", 0.7509, 0.25, 0.0865], ["Si", 0.5027, 0.5, 0.0872], ["Si", 0.7492, 0.7511, 0.0894], ["Si", 0.126, 0.3719, 0.0415], ["Si", 0.3782, 0.1332, 0.0437], ["Si", 0.1255, 0.8754, 0.0438], ["Si", 0.3814, 0.6242, 0.0418], ["Si", 0.6328, 0.3808, 0.0421], ["Si", 0.8765, 0.123, 0.0438], ["Si", 0.6309, 0.8751, 0.044], ["Si", 0.8736, 0.6295, 0.0458], ["Si", 0.0174, 0.2244, 0.9993], ["Si", 0.2282, 0.0274, 0.0045], ["Si", 0.9728, 0.7747, 0.0032], ["Si", 0.2764, 0.475, 0.0008], ["Si", 0.4871, 0.2785, 0.0003], ["Si", 0.773, 0.9804, 0.0], ["Si", 0.5352, 0.7279, 0.001], ["Si", 0.7408, 0.5269, 0.9988], ["O", 0.6498, 0.694, 0.5654], ["Si", 0.3527, 0.2106, 0.7977], ["O", 0.0449, 0.4873, 0.4879], ["O", 0.1154, 0.6519, 0.7013], ["O", 0.2087, 0.5304, 0.9583], ["O", 0.9444, 0.7796, 0.755], ["O", 0.2115, 0.9437, 0.638], ["Tm", 0.5037, 0.9313, 0.8486], ["O", 0.2057, 0.7127, 0.4852], ["O", 0.8859, 0.6943, 0.8548], ["O", 0.6472, 0.1546, 0.7025], ["O", 0.0248, 0.4419, 0.9045], ["O", 0.7882, 0.2128, 0.8099], ["O", 0.8094, 0.9983, 0.7662], ["O", 0.9926, 0.078, 0.8065], ["O", 0.4595, 0.0888, 0.6046], ["Tm", 0.0552, 0.6008, 0.846], ["Si", 0.3458, 0.4491, 0.5835], ["O", 0.6657, 0.8426, 0.869], ["Si", 0.8102, 0.85, 0.7613], ["O", 0.007, 0.4836, 0.587], ["Si", 0.2096, 0.8613, 0.5935], ["Si", 0.7424, 0.0143, 0.5797], ["O", 0.413, 0.147, 0.839], ["O", 0.579, 0.5501, 0.7783], ["O", 0.476, 0.9733, 0.6964], ["O", 0.0425, 0.3616, 0.6805], ["Si", 0.8682, 0.4901, 0.5703], ["O", 0.8234, 0.3529, 0.8825], ["Si", 0.424, 0.5982, 0.6563], ["O", 0.4445, 0.5512, 0.7051], ["O", 0.4284, 0.2377, 0.6737], ["O", 0.4917, 0.5246, 0.4757], ["O", 0.0284, 0.1596, 0.5581], ["Si", 0.7281, 0.2775, 0.8524], ["Si", 0.1127, 0.1343, 0.8289], ["O", 0.0078, 0.018, 0.4907], ["O", 0.4527, 0.5141, 0.5553], ["Si", 0.7185, 0.1694, 0.6565], ["O", 0.8748, 0.6205, 0.5399], ["O", 0.2129, 0.165, 0.7905], ["O", 0.9449, 0.2719, 0.9555], ["Si", 0.7514, 0.7006, 0.6891], ["O", 0.3041, 0.9845, 0.96], ["O", 0.8358, 0.3597, 0.5459], ["O", 0.7164, 0.7449, 0.4842], ["Si", 0.1597, 0.6641, 0.9419], ["O", 0.2582, 0.76, 0.9615], ["O", 0.1706, 0.0476, 0.864], ["Si", 0.6587, 0.6211, 0.6106], ["O", 0.6224, 0.3724, 0.8363], ["O", 0.3518, 0.3592, 0.7952], ["O", 0.3584, 0.8706, 0.8888], ["O", 0.8552, 0.2222, 0.6597], ["Si", 0.0091, 0.7498, 0.7083], ["O", 0.2484, 0.9912, 0.7211], ["Si", 0.1462, 0.9877, 0.6827], ["O", 0.7204, 0.1486, 0.5588], ["O", 0.6232, 0.9305, 0.5697], ["Si", 0.7236, 0.2666, 0.5286], ["O", 0.9245, 0.2067, 0.7387], ["Tm", 0.0876, 0.3186, 0.5277], ["Tm", 0.1148, 0.6259, 0.5349], ["Si", 0.3038, 0.4821, 0.8224], ["O", 0.6349, 0.6254, 0.9831], ["O", 0.0711, 0.2668, 0.8502], ["O", 0.6639, 0.6062, 0.8537], ["Si", 0.4765, 0.2238, 0.6243], ["O", 0.7147, 0.0472, 0.9576], ["O", 0.4085, 0.7402, 0.6512], ["Si", 0.1377, 0.3449, 0.8887], ["O", 0.8746, 0.8771, 0.9847], ["O", 0.1158, 0.9284, 0.5591], ["O", 0.7341, 0.8229, 0.7168], ["O", 0.431, 0.1591, 0.7516], ["Si", 0.3568, 0.8507, 0.9394], ["O", 0.2222, 0.4519, 0.5553], ["Si", 0.5702, 0.5095, 0.7297], ["O", 0.0401, 0.8861, 0.6909], ["Tm", 0.5024, 0.9014, 0.6358], ["O", 0.6848, 0.5205, 0.5157], ["O", 0.5434, 0.5472, 0.6293], ["O", 0.551, 0.2276, 0.9559], ["O", 0.8751, 0.9654, 0.5632], ["O", 0.8733, 0.8755, 0.4472], ["O", 0.6819, 0.7357, 0.6437], ["Si", 0.5751, 0.514, 0.829], ["O", 0.88, 0.3739, 0.4462], ["Si", 0.8968, 0.3858, 0.926], ["O", 0.5703, 0.3607, 0.7292], ["O", 0.6799, 0.1711, 0.8842], ["Si", 0.98, 0.2303, 0.6902], ["O", 0.5839, 0.3245, 0.5284], ["O", 0.206, 0.57, 0.8002], ["O", 0.1185, 0.1176, 0.9865], ["Si", 0.3913, 0.9894, 0.7376], ["O", 0.0769, 0.1195, 0.6787], ["O", 0.8972, 0.6821, 0.6791], ["Tm", 0.3139, 0.1074, 0.9011], ["O", 0.227, 0.4412, 0.8654], ["O", 0.1947, 0.2341, 0.4815], ["O", 0.3836, 0.3788, 0.985], ["Si", 0.7446, 0.7335, 0.8474], ["Si", 0.8767, 0.1269, 0.7797], ["O", 0.3748, 0.8704, 0.4562], ["O", 0.16, 0.7193, 0.595], ["Si", 0.5465, 0.4668, 0.5186], ["Si", 0.5212, 0.2286, 0.7145], ["O", 0.7349, 0.7757, 0.7962], ["O", 0.7487, 0.2162, 0.4811], ["O", 0.8152, 0.4758, 0.9559], ["O", 0.3687, 0.3603, 0.4429], ["O", 0.1531, 0.6808, 0.8917], ["Tm", 0.0997, 0.5247, 0.6518], ["O", 0.212, 0.2627, 0.9212], ["O", 0.4267, 0.9322, 0.7823], ["O", 0.6891, 0.5738, 0.7058], ["O", 0.6241, 0.2572, 0.6283], ["O", 0.5067, 0.0363, 0.9097], ["Si", 0.7336, 0.6575, 0.5241], ["Si", 0.0072, 0.0209, 0.5434], ["O", 0.0275, 0.6943, 0.9636], ["O", 0.3517, 0.8754, 0.5766], ["O", 0.4327, 0.5351, 0.8421], ["O", 0.5196, 0.0457, 0.48], ["O", 0.4863, 0.8065, 0.9597], ["O", 0.3919, 0.3127, 0.5949], ["Tm", 0.4618, 0.0005, 0.5412], ["Si", 0.616, 0.1181, 0.9276], ["O", 0.7698, 0.5219, 0.6078], ["O", 0.726, 0.0343, 0.6324], ["O", 0.3122, 0.5174, 0.6309]]}, "definitions": "The barrier for holes is the channel's valence edge less the insulator's, and that for electrons is the insulator's conduction edge less the channel's. By our own rule, the glass's valence edge passes over one filled level for every 20 anions, which in oxides usually puts it 0.2 to 0.7 eV under the highest, and with nitrogen can put it further. Its conduction edge passes over up to as many empty levels that are spread over fewer than ten atoms.", "run_times": ["r²SCAN and HSE06 on the channel's crystal in our DFT code (8 atoms): 26 s on 16 vCPUs (Intel Xeon).", "melt, quench and vibrations of the glass with PET-MAD, 6 runs (116 atoms): 1,670 to 2,416 s each on 4 vCPUs (AMD EPYC, Intel Xeon).", "r²SCAN relaxation of the glass in our DFT code, 6 runs (116 atoms): 146 to 759 s each on 16 vCPUs (AMD EPYC, Intel Xeon).", "levels of the glass in our DFT code, once with HSE06 and twice with dielectric-dependent PBE0, 6 runs (116 atoms): 254 to 1,258 s each on 16 vCPUs (AMD EPYC, Intel Xeon).", "melt and quench of the insulator on the channel with PET-MAD, 10 runs (220 atoms): 534 to 1,383 s each on 16 vCPUs (AMD EPYC, Intel Xeon).", "r²SCAN relaxation of the stack in our DFT code, 10 runs (220 atoms): 83 to 177 s each on 16 vCPUs (AMD EPYC, Intel Xeon)."]}